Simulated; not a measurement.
{"material": "amorphous Ti₀.₈Zr₀.₂O₂ on Ge", "family": "amorphous insulators on silicon, germanium and other cubic channels", "design": {"channel": "Ge", "host": "Ti", "guest": "Zr", "share": 0.2, "nitrogen": 0}, "what": "one periodic stack of amorphous Ti₀.₈Zr₀.₂O₂ and Ge(001), with two interfaces", "formula": "Ti32Zr8Ge88O96", "method": "A stack is periodic, with two abrupt interfaces on Ge(001), and has no native oxide, interlayer, hydrogen or fixed charge. The insulator has just enough extra anions to take the electrons of the faces' cut bonds. The insulator was melted and quenched between the faces by the learned potential PET-MAD, with every mass set to 25 u, under restraints that keep the channel whole, its back bonds free of anions, the anions apart and the film unpolarised. Then r²SCAN relaxed it for up to about eight steps at one k-point, with the channel's inner planes held, and lined up the two sides by the potentials at their atoms. The insulator's edges are medians over 6 cells of the glass alone, which PET-MAD quenched and r²SCAN relaxed. They are from PBE0 with 1/ε∞ of exact exchange, in one snapshot of PET-MAD's zero-point and 300 K vibrations. The channel's edges are HSE06's at r²SCAN's lattice, with the valence edge raised as spin–orbit coupling raises r²SCAN's. The code is our DFT code, but for the channel's lattice and spin–orbit shift and the glass's ε∞, which are VASP's.", "check_against_measurements": {"summary": "This method failed its check, against internal photoemission from one group on 12 channels and photoemission from seven groups on silicon. Between channels, a change in the insulator's conduction edge over the channel's valence edge was 0.68 eV off (root mean square), where 0.5 was allowed and predicting no change gives 0.70. A change of insulator was 0.69 eV off for electrons, against 0.64, and 0.87 for holes, against 0.92. Without silica, both were about twice as far off as predicting no change. Against internal photoemission, the conduction edges of insulators other than silica lay 0.5 eV too low on silicon, on average, and 0.5 eV too high on germanium. Barriers for holes were 0.7 eV too high on average, and Al₂O₃'s and HfO₂'s on silicon 0.9 to 2.3 eV too high. Nine of the alloy channels weren't compared, SiGe among them. The channel's gap, which the barrier for electrons subtracts, is unchecked, as are the density, the permittivity and the bonds.", "properties": {}}, "caveats": ["The potential feels no long-range field, and it sets where the ions near the interface end up, and so the interface's dipole. Melting eight pairs again in r²SCAN moved their mean barriers by up to 0.7 eV, and the standard errors leave that out.", "A stack has a gap if r²SCAN gives it over 0.3 eV at its one k-point. The others are averaged in, and the mean is unsound if they are the majority.", "By our own rule, a cell is partly crystallised if its cations' strongest Bragg peak is over half a perfect crystal's. Glassy ones have 0.15 to 0.4 of it, and some lie between.", "The hybrid's gaps of these glasses can miss those of real films by about 2 eV either way. Silica's is 9.9 eV against a measured 8.9 (Afanas'ev and Stesmans, 2000)."], "this_stack": {"electron_barrier_ev": 1.106, "hole_barrier_ev": 3.054, "r2scan_gap_at_one_k_point_ev": 0.637}, "mean_of_all_stacks": {"electron_barrier_ev": 1.219, "hole_barrier_ev": 2.943, "percent_with_a_gap": 90.0}, "partly_crystallised": false, "strongest_bragg_peak_of_the_cations": 0.305, "mean_atom_of_the_channel_faces": {"bonds_to_insulator_anions": 2.125, "bonds_to_insulator_cations": 0.0, "bonds_along_the_face": 0.0, "share_with_under_four_bonds": 0.0}, "largest_force_left_ev_angstrom": 0.041, "quench_ps": 14.1, "structure_from_learned_potential": {"lattice_angstrom": [[11.361, 0.0, 0.0], [0.0, 11.361, 0.0], [0.0, 0.0, 29.955]], "sites_fractional": [["Ge", 0.992, 0.9671, 0.4794], ["Ge", 0.2581, 0.2557, 0.4727], ["Ge", 0.0035, 0.5098, 0.4733], ["Ge", 0.2781, 0.7571, 0.4708], ["Ge", 0.4869, 0.9699, 0.476], ["Ge", 0.8136, 0.2951, 0.4955], ["Ge", 0.4771, 0.4521, 0.4781], ["Ge", 0.7642, 0.766, 0.4738], ["Ge", 0.1275, 0.3779, 0.4264], ["Ge", 0.3824, 0.1221, 0.4291], ["Ge", 0.1258, 0.8636, 0.4272], ["Ge", 0.3887, 0.6118, 0.4281], ["Ge", 0.6405, 0.3615, 0.434], ["Ge", 0.8822, 0.1308, 0.4367], ["Ge", 0.6276, 0.8728, 0.4259], ["Ge", 0.8697, 0.6235, 0.4264], ["Ge", 0.9992, 0.2489, 0.3819], ["Ge", 0.25, 0.9989, 0.3818], ["Ge", 0.9973, 0.7465, 0.3794], ["Ge", 0.2527, 0.5019, 0.3798], ["Ge", 0.5069, 0.2495, 0.382], ["Ge", 0.7545, 0.0077, 0.3829], ["Ge", 0.5023, 0.7468, 0.3797], ["Ge", 0.7443, 0.4959, 0.3813], ["Ge", 0.125, 0.125, 0.3319], ["Ge", 0.375, 0.375, 0.3319], ["Ge", 0.125, 0.625, 0.3319], ["Ge", 0.375, 0.875, 0.3319], ["Ge", 0.625, 0.125, 0.3319], ["Ge", 0.875, 0.375, 0.3319], ["Ge", 0.625, 0.625, 0.3319], ["Ge", 0.875, 0.875, 0.3319], ["Ge", 0.0, 0.0, 0.2844], ["Ge", 0.25, 0.25, 0.2844], ["Ge", 0.0, 0.5, 0.2844], ["Ge", 0.25, 0.75, 0.2844], ["Ge", 0.5, 0.0, 0.2844], ["Ge", 0.75, 0.25, 0.2844], ["Ge", 0.5, 0.5, 0.2844], ["Ge", 0.75, 0.75, 0.2844], ["Ge", 0.125, 0.375, 0.237], ["Ge", 0.375, 0.125, 0.237], ["Ge", 0.125, 0.875, 0.237], ["Ge", 0.375, 0.625, 0.237], ["Ge", 0.625, 0.375, 0.237], ["Ge", 0.875, 0.125, 0.237], ["Ge", 0.625, 0.875, 0.237], ["Ge", 0.875, 0.625, 0.237], ["Ge", 0.0, 0.25, 0.1896], ["Ge", 0.25, 0.0, 0.1896], ["Ge", 0.0, 0.75, 0.1896], ["Ge", 0.25, 0.5, 0.1896], ["Ge", 0.5, 0.25, 0.1896], ["Ge", 0.75, 0.0, 0.1896], ["Ge", 0.5, 0.75, 0.1896], ["Ge", 0.75, 0.5, 0.1896], ["Ge", 0.125, 0.125, 0.1422], ["Ge", 0.375, 0.375, 0.1422], ["Ge", 0.125, 0.625, 0.1422], ["Ge", 0.375, 0.875, 0.1422], ["Ge", 0.625, 0.125, 0.1422], ["Ge", 0.875, 0.375, 0.1422], ["Ge", 0.625, 0.625, 0.1422], ["Ge", 0.875, 0.875, 0.1422], ["Ge", 0.9982, 0.0058, 0.0932], ["Ge", 0.245, 0.2549, 0.0925], ["Ge", 0.001, 0.4992, 0.0909], ["Ge", 0.2411, 0.7576, 0.0976], ["Ge", 0.5048, 0.9965, 0.0961], ["Ge", 0.7559, 0.245, 0.0961], ["Ge", 0.4934, 0.5079, 0.0946], ["Ge", 0.7466, 0.748, 0.093], ["Ge", 0.1249, 0.3767, 0.0388], ["Ge", 0.3755, 0.1199, 0.0529], ["Ge", 0.1215, 0.8768, 0.0485], ["Ge", 0.3557, 0.6355, 0.0498], ["Ge", 0.6312, 0.3785, 0.0557], ["Ge", 0.8732, 0.1246, 0.043], ["Ge", 0.6209, 0.8732, 0.0455], ["Ge", 0.8688, 0.6233, 0.0443], ["Ge", 0.9793, 0.264, 0.9911], ["Ge", 0.2726, 0.9815, 0.0053], ["Ge", 0.9707, 0.7787, 0.0029], ["Ge", 0.2448, 0.5223, 0.9931], ["Ge", 0.5234, 0.2335, 0.0136], ["Ge", 0.7508, 0.9892, 0.9965], ["Ge", 0.4667, 0.769, 0.0022], ["Ge", 0.7622, 0.4699, 0.0007], ["O", 0.608, 0.6158, 0.8573], ["O", 0.523, 0.6761, 0.9592], ["O", 0.9233, 0.8885, 0.6457], ["Ti", 0.5923, 0.0871, 0.7999], ["Ti", 0.8273, 0.5203, 0.7474], ["O", 0.7119, 0.0557, 0.7563], ["O", 0.8746, 0.202, 0.6235], ["O", 0.3059, 0.5731, 0.5978], ["O", 0.9188, 0.5785, 0.795], ["O", 0.5785, 0.2691, 0.8775], ["O", 0.895, 0.2089, 0.5398], ["Ti", 0.4314, 0.1595, 0.6113], ["O", 0.065, 0.6057, 0.5125], ["O", 0.1779, 0.424, 0.6691], ["Zr", 0.997, 0.3376, 0.5789], ["Ti", 0.4407, 0.6223, 0.6327], ["Zr", 0.4085, 0.9198, 0.875], ["O", 0.3625, 0.8926, 0.7226], ["Zr", 0.5228, 0.3613, 0.6874], ["O", 0.5025, 0.9855, 0.64], ["O", 0.2537, 0.0018, 0.8935], ["O", 0.7129, 0.3196, 0.5447], ["O", 0.0971, 0.0552, 0.6982], ["O", 0.7618, 0.0251, 0.5674], ["Zr", 0.9451, 0.0632, 0.6598], ["O", 0.389, 0.775, 0.6324], ["Ti", 0.6359, 0.4582, 0.5767], ["O", 0.6598, 0.2415, 0.7986], ["O", 0.7538, 0.7383, 0.9036], ["O", 0.6057, 0.3751, 0.6249], ["Zr", 0.373, 0.5861, 0.8439], ["O", 0.8015, 0.6968, 0.6536], ["O", 0.3571, 0.8877, 0.4816], ["O", 0.7772, 0.542, 0.5894], ["Zr", 0.6027, 0.0692, 0.6917], ["Ti", 0.3599, 0.9891, 0.7703], ["O", 0.392, 0.4609, 0.9869], ["Ti", 0.0976, 0.674, 0.9029], ["O", 0.4938, 0.0763, 0.7478], ["O", 0.409, 0.1945, 0.8179], ["O", 0.4394, 0.644, 0.7875], ["Ti", 0.7641, 0.1792, 0.5805], ["O", 0.7039, 0.0104, 0.8363], ["O", 0.4423, 0.4679, 0.8923], ["Ti", 0.9246, 0.1461, 0.8826], ["O", 0.2004, 0.6095, 0.8516], ["O", 0.5061, 0.6774, 0.6931], ["Zr", 0.8468, 0.9492, 0.7872], ["O", 0.7618, 0.0246, 0.6652], ["O", 0.665, 0.4895, 0.9551], ["O", 0.8683, 0.8747, 0.4889], ["O", 0.2757, 0.6985, 0.525], ["O", 0.2959, 0.2529, 0.9015], ["O", 0.8955, 0.9914, 0.883], ["O", 0.6272, 0.1299, 0.9916], ["Ti", 0.1369, 0.9533, 0.845], ["O", 0.6746, 0.242, 0.7053], ["O", 0.1772, 0.1792, 0.5137], ["O", 0.1064, 0.744, 0.5932], ["Ti", 0.4638, 0.8421, 0.6784], ["Ti", 0.1614, 0.098, 0.5684], ["O", 0.9751, 0.6062, 0.8756], ["Ti", 0.7747, 0.8493, 0.6753], ["O", 0.6943, 0.7157, 0.5232], ["Ti", 0.1702, 0.6248, 0.5597], ["O", 0.0263, 0.9904, 0.7931], ["O", 0.873, 0.3758, 0.9791], ["O", 0.1399, 0.4537, 0.5745], ["Ti", 0.777, 0.2256, 0.7509], ["O", 0.4688, 0.1919, 0.6698], ["Ti", 0.0031, 0.8636, 0.5878], ["O", 0.0316, 0.7333, 0.9529], ["O", 0.5859, 0.8698, 0.8882], ["O", 0.5144, 0.2852, 0.9563], ["O", 0.1207, 0.2308, 0.6001], ["O", 0.7076, 0.6194, 0.7743], ["O", 0.9392, 0.4229, 0.6297], ["O", 0.9518, 0.5317, 0.7054], ["Ti", 0.737, 0.709, 0.5824], ["O", 0.7727, 0.4465, 0.8557], ["O", 0.481, 0.9659, 0.8166], ["O", 0.0579, 0.9623, 0.5339], ["Ti", 0.2655, 0.422, 0.6178], ["Zr", 0.7934, 0.626, 0.844], ["Ti", 0.5825, 0.7137, 0.902], ["Ti", 0.5544, 0.6088, 0.7484], ["O", 0.4913, 0.0653, 0.9079], ["O", 0.3084, 0.0704, 0.5878], ["O", 0.8696, 0.2028, 0.8301], ["O", 0.3722, 0.3123, 0.7322], ["O", 0.3634, 0.2999, 0.6008], ["O", 0.6168, 0.881, 0.7017], ["O", 0.777, 0.2118, 0.9067], ["Ti", 0.7552, 0.8995, 0.8838], ["O", 0.5352, 0.9653, 0.5326], ["O", 0.8176, 0.8142, 0.8286], ["O", 0.5451, 0.4566, 0.7437], ["O", 0.3374, 0.4019, 0.8214], ["O", 0.0224, 0.2101, 0.9367], ["O", 0.0873, 0.1137, 0.8653], ["Ti", 0.8398, 0.536, 0.6522], ["O", 0.5734, 0.612, 0.6013], ["O", 0.5356, 0.4859, 0.5301], ["O", 0.9125, 0.1397, 0.7318], ["O", 0.2425, 0.106, 0.7704], ["Ti", 0.6132, 0.1475, 0.9259], ["Ti", 0.7364, 0.2973, 0.8532], ["Ti", 0.1861, 0.1449, 0.915], ["O", 0.4089, 0.738, 0.8811], ["O", 0.406, 0.4734, 0.6596], ["Ti", 0.613, 0.9743, 0.5841], ["O", 0.592, 0.1456, 0.5929], ["O", 0.0613, 0.0169, 0.6102], ["O", 0.2751, 0.9052, 0.8174], ["Ti", 0.413, 0.2995, 0.8627], ["O", 0.2004, 0.5764, 0.9418], ["O", 0.9238, 0.4106, 0.5107], ["Ti", 0.0782, 0.1177, 0.7498], ["Ti", 0.09, 0.4327, 0.7187], ["O", 0.7149, 0.0008, 0.9379], ["O", 0.1216, 0.2831, 0.7484], ["O", 0.3588, 0.3592, 0.4967], ["Ti", 0.0695, 0.5246, 0.8219], ["O", 0.8682, 0.8842, 0.9858], ["O", 0.6675, 0.8381, 0.6121], ["O", 0.0992, 0.8246, 0.8731], ["O", 0.3715, 0.8806, 0.976], ["O", 0.0676, 0.3882, 0.8394], ["Ti", 0.2917, 0.28, 0.7768], ["O", 0.8429, 0.3682, 0.7615], ["O", 0.148, 0.5144, 0.7623], ["Ti", 0.5083, 0.4499, 0.9465], ["O", 0.8782, 0.7757, 0.5711], ["O", 0.8431, 0.8593, 0.7312], ["O", 0.7332, 0.4937, 0.6925], ["O", 0.2028, 0.0892, 0.9724]]}, "structure_after_r2scan": {"lattice_angstrom": [[11.361, 0.0, 0.0], [0.0, 11.361, 0.0], [0.0, 0.0, 29.955]], "sites_fractional": [["Ge", 0.9918, 0.9655, 0.4769], ["Ge", 0.2588, 0.2574, 0.4706], ["Ge", 0.0034, 0.5088, 0.4701], ["Ge", 0.2776, 0.7565, 0.4681], ["Ge", 0.4836, 0.9681, 0.473], ["Ge", 0.813, 0.2913, 0.4914], ["Ge", 0.4775, 0.4537, 0.4743], ["Ge", 0.7639, 0.7673, 0.4711], ["Ge", 0.1291, 0.3787, 0.425], ["Ge", 0.3818, 0.1228, 0.4282], ["Ge", 0.1249, 0.8624, 0.4262], ["Ge", 0.3884, 0.6128, 0.4268], ["Ge", 0.6407, 0.3618, 0.4325], ["Ge", 0.8884, 0.131, 0.4362], ["Ge", 0.6263, 0.8728, 0.4244], ["Ge", 0.8696, 0.6236, 0.4252], ["Ge", 0.0003, 0.2501, 0.3804], ["Ge", 0.2498, 0.9982, 0.3808], ["Ge", 0.9973, 0.7466, 0.3781], ["Ge", 0.2537, 0.5029, 0.3784], ["Ge", 0.5068, 0.2494, 0.3808], ["Ge", 0.7553, 0.0089, 0.3824], ["Ge", 0.5016, 0.7466, 0.3782], ["Ge", 0.7435, 0.4959, 0.3798], ["Ge", 0.125, 0.125, 0.3319], ["Ge", 0.375, 0.375, 0.3319], ["Ge", 0.125, 0.625, 0.3319], ["Ge", 0.375, 0.875, 0.3319], ["Ge", 0.625, 0.125, 0.3319], ["Ge", 0.875, 0.375, 0.3319], ["Ge", 0.625, 0.625, 0.3319], ["Ge", 0.875, 0.875, 0.3319], ["Ge", 0.0, 0.0, 0.2844], ["Ge", 0.25, 0.25, 0.2844], ["Ge", 0.0, 0.5, 0.2844], ["Ge", 0.25, 0.75, 0.2844], ["Ge", 0.5, 0.0, 0.2844], ["Ge", 0.75, 0.25, 0.2844], ["Ge", 0.5, 0.5, 0.2844], ["Ge", 0.75, 0.75, 0.2844], ["Ge", 0.125, 0.375, 0.237], ["Ge", 0.375, 0.125, 0.237], ["Ge", 0.125, 0.875, 0.237], ["Ge", 0.375, 0.625, 0.237], ["Ge", 0.625, 0.375, 0.237], ["Ge", 0.875, 0.125, 0.237], ["Ge", 0.625, 0.875, 0.237], ["Ge", 0.875, 0.625, 0.237], ["Ge", 0.0, 0.25, 0.1896], ["Ge", 0.25, 0.0, 0.1896], ["Ge", 0.0, 0.75, 0.1896], ["Ge", 0.25, 0.5, 0.1896], ["Ge", 0.5, 0.25, 0.1896], ["Ge", 0.75, 0.0, 0.1896], ["Ge", 0.5, 0.75, 0.1896], ["Ge", 0.75, 0.5, 0.1896], ["Ge", 0.125, 0.125, 0.1422], ["Ge", 0.375, 0.375, 0.1422], ["Ge", 0.125, 0.625, 0.1422], ["Ge", 0.375, 0.875, 0.1422], ["Ge", 0.625, 0.125, 0.1422], ["Ge", 0.875, 0.375, 0.1422], ["Ge", 0.625, 0.625, 0.1422], ["Ge", 0.875, 0.875, 0.1422], ["Ge", 0.9974, 0.0068, 0.093], ["Ge", 0.2428, 0.2565, 0.0926], ["Ge", 0.0007, 0.499, 0.0898], ["Ge", 0.2414, 0.7557, 0.0965], ["Ge", 0.5042, 0.9976, 0.0969], ["Ge", 0.7544, 0.2467, 0.0954], ["Ge", 0.4924, 0.5085, 0.0942], ["Ge", 0.7454, 0.7481, 0.0931], ["Ge", 0.1268, 0.3787, 0.0357], ["Ge", 0.3714, 0.1183, 0.0537], ["Ge", 0.1192, 0.8764, 0.0473], ["Ge", 0.3587, 0.6362, 0.0475], ["Ge", 0.6267, 0.3778, 0.0536], ["Ge", 0.8714, 0.1255, 0.0417], ["Ge", 0.6213, 0.8766, 0.0459], ["Ge", 0.8644, 0.622, 0.043], ["Ge", 0.9749, 0.2664, 0.99], ["Ge", 0.2698, 0.9836, 0.0045], ["Ge", 0.9663, 0.7788, 0.0022], ["Ge", 0.2543, 0.5217, 0.9893], ["Ge", 0.5218, 0.2248, 0.0152], ["Ge", 0.7507, 0.9882, 0.9959], ["Ge", 0.4663, 0.7786, 0.0026], ["Ge", 0.7557, 0.4678, 0.998], ["O", 0.6028, 0.6173, 0.8556], ["O", 0.5306, 0.6946, 0.9596], ["O", 0.9181, 0.8918, 0.6437], ["Ti", 0.5774, 0.089, 0.7996], ["Ti", 0.816, 0.5247, 0.7451], ["O", 0.7036, 0.06, 0.7565], ["O", 0.8671, 0.2063, 0.6224], ["O", 0.3045, 0.5792, 0.5968], ["O", 0.9077, 0.5838, 0.792], ["O", 0.5683, 0.2941, 0.8824], ["O", 0.8909, 0.2114, 0.5388], ["Ti", 0.4293, 0.1633, 0.6096], ["O", 0.0626, 0.6024, 0.5107], ["O", 0.176, 0.4334, 0.6688], ["Zr", 0.9959, 0.342, 0.5758], ["Ti", 0.4418, 0.6269, 0.6299], ["Zr", 0.402, 0.9201, 0.8731], ["O", 0.3531, 0.8916, 0.7183], ["Zr", 0.5385, 0.3698, 0.6843], ["O", 0.5021, 0.9942, 0.638], ["O", 0.2481, 0.0054, 0.8894], ["O", 0.7094, 0.3222, 0.5391], ["O", 0.092, 0.0649, 0.6959], ["O", 0.7567, 0.0317, 0.5664], ["Zr", 0.9404, 0.0669, 0.6574], ["O", 0.3955, 0.7822, 0.6269], ["Ti", 0.6374, 0.4602, 0.5717], ["O", 0.6481, 0.2451, 0.8004], ["O", 0.7477, 0.7422, 0.9015], ["O", 0.6144, 0.3727, 0.6198], ["Zr", 0.3622, 0.5896, 0.843], ["O", 0.797, 0.6967, 0.6522], ["O", 0.3504, 0.8912, 0.4784], ["O", 0.777, 0.5455, 0.5853], ["Zr", 0.6015, 0.0744, 0.6918], ["Ti", 0.3512, 0.983, 0.7672], ["O", 0.398, 0.4588, 0.9778], ["Ti", 0.0909, 0.6736, 0.902], ["O", 0.486, 0.0736, 0.7456], ["O", 0.4178, 0.1962, 0.8149], ["O", 0.4273, 0.6499, 0.7865], ["Ti", 0.7582, 0.1866, 0.5784], ["O", 0.6918, 0.0135, 0.8353], ["O", 0.4296, 0.4686, 0.8877], ["Ti", 0.9174, 0.1483, 0.8796], ["O", 0.1898, 0.609, 0.8494], ["O", 0.4981, 0.6826, 0.6908], ["Zr", 0.8406, 0.9559, 0.787], ["O", 0.7584, 0.028, 0.6645], ["O", 0.657, 0.4829, 0.9514], ["O", 0.8618, 0.8822, 0.4851], ["O", 0.2736, 0.6969, 0.5222], ["O", 0.2865, 0.254, 0.8969], ["O", 0.8872, 0.9946, 0.8769], ["O", 0.6256, 0.1233, 0.9909], ["Ti", 0.1302, 0.9532, 0.8433], ["O", 0.6751, 0.2451, 0.7072], ["O", 0.1764, 0.1821, 0.5121], ["O", 0.1047, 0.7459, 0.5906], ["Ti", 0.4605, 0.8478, 0.6749], ["Ti", 0.1583, 0.0997, 0.5663], ["O", 0.9664, 0.6101, 0.8729], ["Ti", 0.7722, 0.852, 0.6744], ["O", 0.6939, 0.7177, 0.5208], ["Ti", 0.1686, 0.6254, 0.5576], ["O", 0.0224, 0.993, 0.7911], ["O", 0.8675, 0.3752, 0.9758], ["O", 0.142, 0.4554, 0.5736], ["Ti", 0.7742, 0.227, 0.7545], ["O", 0.4808, 0.2016, 0.6664], ["Ti", 0.002, 0.8657, 0.586], ["O", 0.0251, 0.7291, 0.9519], ["O", 0.578, 0.8702, 0.8849], ["O", 0.5011, 0.2647, 0.9572], ["O", 0.1122, 0.2307, 0.5978], ["O", 0.6978, 0.6255, 0.771], ["O", 0.9367, 0.4289, 0.6263], ["O", 0.9401, 0.5306, 0.7032], ["Ti", 0.7354, 0.7133, 0.5797], ["O", 0.7679, 0.4492, 0.8525], ["O", 0.4709, 0.9621, 0.8134], ["O", 0.0568, 0.9616, 0.5317], ["Ti", 0.2677, 0.4283, 0.6182], ["Zr", 0.7849, 0.6318, 0.8421], ["Ti", 0.5775, 0.7154, 0.9013], ["Ti", 0.5427, 0.6176, 0.7473], ["O", 0.4927, 0.0698, 0.9001], ["O", 0.3047, 0.0732, 0.5864], ["O", 0.8582, 0.2038, 0.8271], ["O", 0.377, 0.3129, 0.7278], ["O", 0.3563, 0.3021, 0.5993], ["O", 0.6128, 0.8831, 0.6988], ["O", 0.7662, 0.2101, 0.9043], ["Ti", 0.7446, 0.9027, 0.882], ["O", 0.5348, 0.9604, 0.5293], ["O", 0.8059, 0.817, 0.8256], ["O", 0.5373, 0.4663, 0.7413], ["O", 0.3281, 0.3992, 0.8165], ["O", 0.0145, 0.209, 0.935], ["O", 0.079, 0.115, 0.8633], ["Ti", 0.8311, 0.5352, 0.6494], ["O", 0.5741, 0.6137, 0.5989], ["O", 0.5353, 0.4927, 0.5264], ["O", 0.9081, 0.1436, 0.7327], ["O", 0.2412, 0.1064, 0.7678], ["Ti", 0.6087, 0.1467, 0.9259], ["Ti", 0.7247, 0.3027, 0.853], ["Ti", 0.1783, 0.1461, 0.9131], ["O", 0.4016, 0.7387, 0.8797], ["O", 0.4127, 0.4745, 0.6556], ["Ti", 0.608, 0.9778, 0.5814], ["O", 0.5811, 0.1505, 0.5853], ["O", 0.0553, 0.0191, 0.608], ["O", 0.2651, 0.9025, 0.8143], ["Ti", 0.403, 0.3043, 0.8591], ["O", 0.2004, 0.5772, 0.9389], ["O", 0.9229, 0.4069, 0.5059], ["Ti", 0.0741, 0.1228, 0.7484], ["Ti", 0.0831, 0.4366, 0.7172], ["O", 0.7109, 0.999, 0.9364], ["O", 0.1231, 0.2867, 0.7456], ["O", 0.3591, 0.3624, 0.4936], ["Ti", 0.0568, 0.5295, 0.8198], ["O", 0.8687, 0.8861, 0.9822], ["O", 0.6656, 0.8423, 0.6093], ["O", 0.0932, 0.8248, 0.8721], ["O", 0.3704, 0.8866, 0.9743], ["O", 0.0518, 0.3908, 0.8343], ["Ti", 0.2956, 0.2779, 0.7716], ["O", 0.8318, 0.3738, 0.7606], ["O", 0.1348, 0.5235, 0.7598], ["Ti", 0.511, 0.4231, 0.9382], ["O", 0.8767, 0.781, 0.5683], ["O", 0.8379, 0.8676, 0.7301], ["O", 0.7208, 0.4889, 0.689], ["O", 0.2035, 0.0894, 0.9694]]}, "definitions": "The barrier for holes is the channel's valence edge less the insulator's, and that for electrons is the insulator's conduction edge less the channel's. By our own rule, the glass's valence edge passes over one filled level for every 20 anions, which in oxides usually puts it 0.2 to 0.7 eV under the highest, and with nitrogen can put it further. Its conduction edge passes over up to as many empty levels that are spread over fewer than ten atoms.", "run_times": ["r²SCAN and HSE06 on the channel's crystal in our DFT code (8 atoms): 44 s on 16 vCPUs (Intel Xeon).", "melt, quench and vibrations of the glass with PET-MAD, 6 runs (105 atoms): 916 to 2,461 s each on 4 vCPUs (AMD EPYC, Intel Xeon).", "r²SCAN relaxation of the glass in our DFT code, 6 runs (105 atoms): 199 to 940 s each on 16 vCPUs (AMD EPYC, Intel Xeon).", "levels of the glass in our DFT code, once with HSE06 and twice with dielectric-dependent PBE0, 6 runs (105 atoms): 274 to 733 s each on 16 vCPUs (AMD EPYC, Intel Xeon).", "melt and quench of the insulator on the channel with PET-MAD, 10 runs (224 atoms): 957 to 1,257 s each on 16 vCPUs (AMD EPYC).", "r²SCAN relaxation of the stack in our DFT code, 10 runs (224 atoms): 175 to 385 s each on 16 vCPUs (AMD EPYC, Intel Xeon)."]}